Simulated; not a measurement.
{"formula": "KCeCr2O8", "space_group": "P-3m1", "property": "band gap", "method": {"name": "HSE06, without phonons or spin–orbit coupling", "program": "dft", "known_error": "We have no test on such magnets, and in our tests on 44 magnetic insulators of 3d metals HSE06 missed the measured gap by 0.7 eV on average."}, "notes": ["The remaining notes are on the crystal's structure and ground state.", "r²SCAN+U can choose the wrong magnetic order, or give one to a crystal that really has none."], "caution": "The crystal's structure or ground state is in some doubt; see the notes after the results.", "structure": {"cell": {"a": 5.796, "c": 7.617}, "sites": [["K", "1a", 0, 0, 0], ["Ce", "1b", 0, 0, 0.5], ["Cr", "2d", "1/3", "2/3", 0.2241], ["O", "2d", "1/3", "2/3", 0.0152], ["O", "6i", 0.1778, 0.8222, 0.2966]], "relaxed_in": "r²SCAN+U (U = 1 eV on Ce and 1 eV on Cr)", "starting_structure": "a calculated one from the Alexandria database"}, "values": {"band_gap_eV": 1.93, "gap_type": "direct", "valence_top_at": "Γ", "conduction_bottom_at": "Γ", "least_direct_gap_eV": 1.93, "sizes_of_the_largest_moments_within_atomic_spheres_μB": {"Ce": 0.94}}, "ground_state": {"method": "r²SCAN+U", "program": "dft", "energy_above_hull_meV_per_atom": 63, "band_gap_eV": 0.25, "magnetic_order": "ferromagnetic", "kind_of_order_is_decided_in_this_method": false}, "notes_on_the_results": {"notes": ["Both edges belong to the majority spin.", "The valence bands are as high at M, to within 0.01 eV.", "The remaining notes are on the crystal's structure and ground state.", "The magnetic order is undecided, since the lowest states are too close to rank with confidence."]}, "run_times": {"this_property": ["HSE06 single point with band energies, 2 runs (12 atoms, 36 k-points, spin-polarised): 5.1 min (bands at 6 k-points) and 5.2 min (bands at 4 k-points) on 16 vCPUs (Intel Xeon)."]}}